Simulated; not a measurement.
{"formula": "La2AgAu", "space_group": "Pm", "property": "Mössbauer parameters", "of": {"nucleus": "197Au"}, "method": {"name": "r²SCAN", "program": "dft", "known_error": "Those of linear gold(I) were 11 to 38% too small, and those of square-planar gold(III) up to 1.9 mm/s off, most of all where the measured one is near zero."}, "notes": ["Spin–orbit coupling is left out, which can move the gradients at and beside Au. In our tests it moved some heavy elements' by next to nothing, and Bi's in Bi₂Se₃ by over half.", "The line was fitted to shifts from −1.47 to +2.45 mm/s, so one outside that range may be further off.", "The remaining notes are on the crystal's structure and ground state.", "The crystal's structure is within 0.1 Å of space group Amm2."], "caution": "The crystal's structure or ground state is in some doubt; see the notes after the results.", "values": {"sites": {"Au": {"isomer_shift_mm_per_s": null, "quadrupole_splitting_mm_per_s": 2.15, "Vzz_1e21_V_per_m2": 20.2, "asymmetry": 0.12, "Vzz_axis": "along a"}}}, "structure": {"cell": {"a": 4.003, "b": 4.86, "c": 6.109, "beta": 108.49}, "sites": [["La", "1a", 0, 0, 0], ["La", "1b", 0.266, 0.5, 0.544], ["Ag", "1a", 0.7126, 0, 0.4343], ["Au", "1b", 0.5517, 0.5, 0.1073]], "relaxed_in": "r²SCAN", "starting_structure": "a calculated one from the Alexandria database"}, "ground_state": {"method": "r²SCAN", "program": "dft", "energy_above_hull_meV_per_atom": 6, "magnetic_order": "none"}, "notes_on_the_results": {"notes": ["The parameters are for atoms at rest. Velocities are for the γ ray of 77.3 keV. The splitting has the sign of eQVzz, for the ground level's tabulated quadrupole moment Q of +547 mb (Stone, IAEA, INDC(NDS)-0833, 2021).", "At Au the isomer shift comes out as +6.89 mm/s.", "By Löwdin's projections in the DFT code, Au's d orbitals hold 9.57 electrons, and dxy + dx²−y² − (dxz + dyz)/2 − dz² is −0.02, with z along the axis of Vzz. These counts move charge from anions to cations, so they compare only between sites with like neighbours, and to about 0.03 electron. A positive imbalance makes Vzz more positive, but uneven p orbitals, which aren't counted, often outweigh it.", "The isomer shift is against a source in Pt, from the density at the nucleus by a straight line that is fitted to the measured shifts of 12 sites. It misses those by nearly a fifth of their range, so the shift isn't given as a value.", "The remaining notes are on the crystal's structure and ground state.", "Another structure of this formula, one from OQMD in space group P2_1/m, lies 6 meV per atom below the crystal."]}, "run_times": {"this_property": ["r²SCAN single point with electric field gradients (4 atoms, 8,960 k-points): 2.2 min on 16 vCPUs (Intel Xeon).", "r²SCAN single point with electric field gradients on a coarser k-mesh as a check (4 atoms, 3,360 k-points): 2.8 min on 4 vCPUs (Intel Xeon).", "r²SCAN single point (4 atoms, 1,836 k-points): 37 s on 16 vCPUs (Intel Xeon).", "Together these used 56 vCPU-minutes."]}}